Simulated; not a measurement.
{"formula": "Li2MgBr4", "space_group": "Cmmm", "property": "point defect", "of": {"defect": "Mn on Mg's site"}, "method": {"name": "r²SCAN supercell at one k-point, searched from several starting structures in PBEsol, corrected for its size, and set against HSE06's band edges", "program": "VASP 6.6.1, with our DFT code for the band edges and the permittivity, and pydefect 0.10.1 for the correction", "known_error": "Twenty-nine levels of Ti to Cu, nearly all in tetrahedral semiconductors, were 0.2 eV from measured ones on average, but both in gaps of over 3.5 eV were 0.8 too high; formation energies were 0.5 eV off for Schottky and Frenkel pairs, nearly all in halides, and a like calculation of neutral oxygen vacancies was 0.8 eV off."}, "notes": ["Charges from +3 to −1 were calculated, in a supercell of 56 atoms whose images lie 11.0 Å apart. There, at one mean-value k-point, away from Γ, VASP relaxed 29 defect structures with PBEsol, and then, with r²SCAN, the best at each charge that the defect held. A relaxation stops, often at its first step in the second functional, once it is predicted to gain under 4 meV more in the first or 8 meV in the second, and that gain is counted. One that runs out of steps may have up to 50 meV left. The size correction (after Kumagai and Oba) uses a static permittivity of 9.3 to 10.4 by axis.", "Aligned by the mean electrostatic potential, HSE06's valence-band top lies 0.47 eV below r²SCAN's, and its conduction-band bottom 0.06 eV below r²SCAN's, whose gap is 5.39 eV with the supercell's settings. Unless it is said below, a deep level stays put while those edges move, so its depth changes by that edge's shift.", "Where Mn has a partly filled d or f shell, its levels are less sure, since r²SCAN misplaces such a shell.", "The remaining notes are on the crystal's structure and ground state.", "The gap of a halide in r²SCAN is typically 25 to 35% too narrow, by our tests."], "caution": "Some of these results are doubtful; see the notes after them.", "structure": {"cell": {"a": 7.791, "b": 11.025, "c": 3.864}, "sites": [["Li", "4e", 0.25, 0.25, 0], ["Mg", "2c", 0.5, 0, 0.5], ["Br", "4g", 0.2615, 0, 0], ["Br", "4j", 0, 0.2579, 0.5]], "relaxed_in": "r²SCAN", "starting_structure": "a calculated one from the Materials Project"}, "values": {"host_band_gap_eV": 5.8, "stable_charges": [2, 1, 0, -1], "transition_levels": [{"charges": "+2/+1", "above_valence_band_eV": 0.49, "below_conduction_band_eV": 5.31}, {"charges": "+1/0", "above_valence_band_eV": 1.12, "below_conduction_band_eV": 4.69}, {"charges": "0/-1", "above_valence_band_eV": 5.77, "below_conduction_band_eV": 0.04}], "formation_energy_with_fermi_level_at_valence_band_top_eV": {"+2": -1.6, "+1": -1.11, "0": 0.01, "-1": 5.77}, "formation_energy_with_fermi_level_in_mid_gap_eV": 0.01, "growth_for_these_energies": {"favours_the_defect": "most", "chemical_potentials_from_elements_at_0_K_eV": {"Mn": 0.0, "Mg": -1.44}, "in_equilibrium_with": ["solid MgBr₂ from the Materials Project", "solid MgMn₅Br₁₂ (structure by analogy)"]}, "unpaired_electrons": {"+2": 3, "+1": 4, "0": 5, "-1": 4}, "capture_of_a_carrier": {"charge_before": 1, "captures": "electron", "zero_phonon_line_eV": 4.69, "relaxation_energy_eV": 0.9, "mean_phonon_energy_meV": 25, "huang_rhys_factor": 35.6, "classical_barrier_to_nonradiative_capture_eV": 3.96, "emission_peak_if_radiative_eV": 3.78, "emission_width_at_300_K_eV": 0.53}}, "ground_state": {"method": "r²SCAN", "program": "our DFT code", "energy_above_hull_meV_per_atom": 2, "magnetic_order": "none"}, "notes_on_the_results": {"notes": ["At a charge of +2, with three unpaired electrons and 89% of the atoms' spin on one Mn, it has 6 Br at 2.48 Å, where Mg had 6 Br at 2.68 Å. At a charge of +1, with four unpaired electrons and 93% of the atoms' spin on one Mn, it has 6 Br at 2.48 to 2.68 Å, where Mg had 6 Br at 2.68 Å. At a charge of 0, with five unpaired electrons and 96% of the atoms' spin on one Mn, it has 6 Br at 2.69 Å, where Mg had 6 Br at 2.68 Å. At a charge of −1, with four unpaired electrons and 98% of the atoms' spin on one Mn, it has 6 Br at 2.76 Å, where Mg had 6 Br at 2.68 Å.", "These energies put the crystal 2 meV per atom above its competing phases of other formulas, which is within the functional's error, so it is taken as level with them, which narrows the chemical potentials' range or fixes them.", "At a charge of +1 the defect can capture an electron from the conduction-band bottom, which frees 4.69 eV. The atoms then move, by 3.5 amu^½ Å in mass-weighted distance, and give 0.90 eV to phonons, so the emission peaks at 3.78 eV. Of that relaxation, 0.38 eV is the correction for the cell's size, mostly for the ions' polarisation beyond it. The motion and its forces are only those within the cell. By the forces that set off that motion, the phonons' mean energy is 25 meV, and so the Huang–Rhys factor is 36. That makes the band 0.36 eV wide at half its height in the cold, and 0.53 eV at 300 K. The two states' parabolas cross 4.0 eV up, which is the classical barrier to capture without light. Any error in HSE06's gap passes into these energies. Stiff modes rule the phonons' mean energy, so the Huang–Rhys factor is a lower bound. This isn't the light of a transition within Mn's own d or f shells, which wasn't calculated. In our tests in GaN, this method's emission peaks were 0.15 to 0.9 eV too low.", "With the Fermi level at the valence-band top, the formation energy is 1.30 eV at a charge of +3. By these runs that charge is never stable, and in a larger cell the defect may not keep it.", "Br₂ is taken as no richer than at 1000 K and 1 bar, and all else is at 0 K. Elemental Mn is taken as antiferromagnetic, body-centred cubic δ-Mn. That came out below α-Mn, the real form at room temperature, in the collinear magnetic orders that we calculated. With the Fermi level less than 1.11 eV above the valence-band top, or less than 0.03 eV below the conduction-band bottom, its energy is below zero, so it would form until it had pushed the Fermi level back.", "The level (0/−1) lies so near the conduction-band bottom that the charge −1 may not be stable. By this method, the last hole at a charge of +2 is bound hardly more deeply, if at all, than one that traps itself in the perfect crystal, which gains 0.73 eV with its self-interaction avoided. So it may belong or pass to the host, and that charge may not be stable. Only the nearest neighbours are listed, so longer bonds may be left out. HSE06 often makes so wide a gap too narrow, by a few tenths of an eV or, in the widest, by over 2 eV, so levels may lie further from one edge or both than is given, and one just inside the true gap may be missed. The edges' error also passes into the formation energies of charged states, and of those with a shallow or localised carrier.", "The remaining notes are on the crystal's structure and ground state.", "Learned potentials relaxed some other structures of this formula and put them higher, and DFT didn't calculate them, so one may still be lower."]}, "run_times": {"this_property": ["Our DFT code, r²SCAN single point (7 atoms, 54 k-points): 5 s on 4 vCPUs (Intel Xeon).", "Our DFT code, HSE06 single point with band energies (7 atoms, 45 k-points, bands at 1 k-point): 10 s on 16 vCPUs (Intel Xeon).", "Our DFT code, r²SCAN single point with band energies (7 atoms, 128 k-points, bands at 4 k-points): 6 s on 4 vCPUs (Intel Xeon).", "Our DFT code, r²SCAN DFPT Γ-point phonons, permittivity and Born charges with their ground state (7 atoms, 54 k-points, further k-points of its own for the field's response): 15 s on 16 vCPUs (AMD EPYC).", "pydefect, finite-size charge corrections, 30 runs: 2 to 3 s each on 4 vCPUs (AMD EPYC), summing to 75 s.", "Its runs, timed or not, include those on the perfect crystal, and any on an element, but not those behind its hull of competing phases."]}}